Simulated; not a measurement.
{"formula": "La3Mn2N5", "space_group": "Immm", "property": "Bader charges", "method": {"name": "r²SCAN, with Bader's analysis of the density", "program": "our DFT code", "known_error": "In our tests on over 100 crystals, our DFT code's and VASP's mean charges of an element differed by 0.01 e in the median, and by about 0.3 e at most, in perchlorates, where our DFT code's match a calculation with all the electrons."}, "notes": ["Sites are numbered by element in the order of the structure's list, and are given only where an element's atoms differ by 0.05 e or more.", "A Bader charge is not an oxidation state: in a salt it's usually smaller, and in an alloy it also counts how the atoms share the space.", "Our own script averages the atoms' charges, and gives any maximum of the density on a bond between two like atoms of a non-metal or metalloid to those atoms.", "Electrons between the atoms, as in an electride, count as an atom's unless the density has a maximum there.", "The remaining notes are on the crystal's structure and ground state.", "r²SCAN can give a metal moments that are too large, or that the real one lacks, and can choose the wrong order."], "caution": "The crystal's structure or ground state is in some doubt; see the notes after the results.", "structure": {"cell": {"a": 3.563, "b": 3.935, "c": 20.834}, "sites": [["La", "2a", 0, 0, 0], ["La", "4i", 0, 0, 0.187], ["Mn", "4i", 0, 0, 0.4044], ["N", "2c", 0.5, 0.5, 0], ["N", "4i", 0, 0, 0.3088], ["N", "4j", 0.5, 0, 0.0966]], "relaxed_in": "r²SCAN", "starting_structure": "a calculated one, made by putting other elements into a structure from the Materials Project or the Crystallography Open Database and relaxing it with the learned potential PET-OMat"}, "values": {"mean_charges_e": {"La": 1.84, "Mn": 1.26, "N": -1.61}, "charges_of_unlike_sites_e": {"N1": -1.6, "N2": -1.64, "N3": -1.58}, "mean_basin_volumes_Å3": {"La": 18.4, "Mn": 11.5, "N": 13.5}}, "ground_state": {"method": "r²SCAN", "program": "our DFT code", "energy_above_hull_meV_per_atom": 36, "magnetic_order": "antiferromagnetic"}, "notes_on_the_results": {"notes": ["The remaining notes are on the crystal's structure and ground state.", "The ground state's bands, in r²SCAN, touch or overlap only slightly, and that functional can close a real gap."]}, "run_times": {"this_property": ["Our DFT code, r²SCAN single point with Bader charges (20 atoms, 315 k-points, spin-polarised): 49 s on 16 vCPUs (AMD EPYC)."]}}